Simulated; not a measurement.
{"formula": "CaY2Cu2AgIn3", "space_group": "Amm2", "property": "optical response and colour of a metal", "method": {"name": "r²SCAN", "program": "dft", "known_error": "In our tests on 21 metals, its reflectance near 633 nm missed the measured one by 4 percentage points in the median, but by 19 to 28 in copper, TiN and AuAl₂, and in an earlier test by 38 in VN."}, "notes": ["The spectrum is that of independent particles, without local fields or spin–orbit coupling. The free electrons' damping isn't calculated, but taken as 0.1 eV. The transitions between bands are smeared by 0.1 eV, and their lifetimes, which would smooth peaks and dips, are left out.", "A reflectance is a flat surface's at normal incidence, and the colour is that of its mirror reflection in daylight. They and ε are means over polarisations. The film is free-standing and has that mean ε, and the sunlight is AM1.5G. The sphere is far smaller than the wavelength, and a value for a range is a mean over photon energy. The dip is the lowest clear local minimum from 390 to 750 nm, and its place is only rough.", "r²SCAN puts the filled d bands of Cu too high, so any transitions from them begin too low, in a true metal by some tenths of an eV.", "The lowest plasmon is taken as the first energy at which ε₁ rises through zero with an ε₂ under 2, or under 5 if that zero is sharp. The strongest peak of energy loss can lie far higher. Over 8 eV ε₁ often grazes zero, so the plasmon can be many eV wide, and another zero could have counted. Its energy hasn't been tested against measurement."], "structure": {"cell": {"a": 3.9, "b": 13.301, "c": 7.647}, "sites": [["Ca", "2a", 0, 0, 0], ["Y", "4d", 0, 0.2041, 0.3879], ["Cu", "4e", 0.5, 0.17, 0.0953], ["Ag", "2a", 0, 0, 0.5932], ["In", "2b", 0.5, 0, 0.3236], ["In", "4e", 0.5, 0.135, 0.7281]], "relaxed_in": "r²SCAN", "starting_structure": "a calculated one from the Open Quantum Materials Database"}, "values": {"unscreened_plasma_energy_of_free_electrons_eV": 3.87, "least_unscreened_plasma_energy_over_polarisations_eV": 2.94, "polarisation_of_plasmon_and_onset": "along a", "lowest_plasmon_eV": 12.01, "interband_onset_eV": null, "reflectance_percent": {"450 nm": 50, "550 nm": 55, "633 nm": 56, "650 nm": 56}, "permittivity_at_633_nm": {"ε1": 0.0, "ε2": 19}, "dip_in_reflectance": {"wavelength_nm": 430, "reflectance_percent": 49}, "interband_ε2": {"0.5 eV": 27, "0.75 eV": 37, "1 eV": 35, "1.25 eV": 31, "1.5 eV": 27, "2 eV": 19, "3 eV": 14, "5 eV": 5.0}, "plasmonic_quality_−ε1/ε2_at_633_nm": 0.0, "colour_CIELAB": {"L*": 79, "a*": 1, "b*": 5, "C*": 5}, "sunlight_absorbed_by_an_opaque_piece_percent": 41, "daylight_through_a_10_nm_film_percent": 26, "width_of_hyperbolic_range_eV": 0.0, "absorption_of_a_small_sphere_in_water_um2_per_um3": {"400 to 700 nm": 17, "700 to 1350 nm": 5.0}, "mean_interband_ε2_from_800_to_2500_nm": 32}, "ground_state": {"method": "r²SCAN", "program": "dft", "energy_above_hull_meV_per_atom": 50, "magnetic_order": "none"}, "notes_on_the_results": {"notes": ["The free electrons' plasma energy is 3.87 eV (5.2 along a, 3.0 along b and 2.9 along c). The plasmon is given for light polarised along a, where the crystal conducts best. That polarisation's ε₁ first rises through zero at 1.20 eV, but with an ε₂ of 30 that is too damped to count as a plasmon. The lowest zero that is sharp, or has little loss, is the plasmon at 12.01 eV.", "Up to 8 eV, the mean ε₂ of the transitions between bands has a local peak of 43 at 0.9 eV. For light polarised along a, the ε₂ of the transitions between bands is already over 1 at 0.3 eV, the lowest energy that is looked at, so no onset is given. A clear window, in which it stays under 1 just above the plasmon, is looked for only where the plasmon lies under 5 eV.", "At 633 nm, by axis, ε is −7.6 + 11i along a, 4.3 + 25i along b and 3.3 + 20i along c. Depending on the polarisation, it reflects 62% along a, 55% along b and 52% along c, a contrast of 10 points.", "The absorption of a small sphere of it in water has no strong, clear peak between 0.5 and 5 eV, but rises to 108 μm² per μm³ by 5 eV. The sphere's plasmon needs ε₁ near −3.5 and a small ε₂.", "From 0.45 eV to 1.45 eV, ε₁ is negative for one polarisation and positive for another, and that is the widest of several such stretches. But to count as hyperbolic it has to be larger in size than ε₂ in both, and no such range is 0.05 eV wide. Within that stretch it comes nearest at 0.68 eV, where ε is −24 + 28i along a, 12 + 39i along b and 26 + 36i along c."]}, "run_times": {"this_property": ["r²SCAN single point with independent-particle optics (9 atoms, 288 k-points, 72-point k-mesh for the optics, 138 bands, k·p interpolation between the k-points): 2.2 min on 4 vCPUs (AMD EPYC)."]}}